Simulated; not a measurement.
{"formula": "LaMn7O12", "space_group": "Im-3", "property": "surface energy and work function", "of": {"face": "(1 0 0)", "terminations": ["half a plane of O, with 2 O at 0.11 Å and 4 Mn at 0.55 Å beneath it as cut", "half a plane of O, with LaMn3O4 at 1.31 Å beneath it as cut"]}, "method": {"name": "r²SCAN on a slab", "program": "dft", "known_error": "In our r²SCAN tests on four faces of Fe and Ni, work functions were 0.25 to 1.0 eV too low, and Fe's mean surface energy matched measurement; other magnets' are untested."}, "notes": ["The slab was started in the crystal's magnetic order, and no other was tried at the face.", "The surface stress is rough: in our test on one face of a metal, it went from 0.8 to 1.9 N/m with the mesh and the thickness.", "The moments are sizes, for each element's outermost atoms, however deep those lie. Each is within a sphere whose radius is about 0.4 of its atom's shortest bond, so a change in that bond at the face changes the value by that alone.", "The cut leaves half of one plane on each side, and a face that ends in a whole plane can have very different values.", "The cut breaks 16.2 Mn–O (1.94 to 1.99 Å) and 5.4 La–O (2.65 Å) bonds per nm², besides 9.0 Mn–O (2.80 Å) contacts, for the two new faces together.", "The slab's two sides differ, so its energy and stress are their means, and any pair of numbers is in the order of the terminations.", "The slab's atoms weren't shaken in DFT, so any distortion that orders the orbitals at the face may have been missed. In our tests with a U on six faces whose ions have a choice of orbitals, shaking lowered two surface energies, by 12 and 23%.", "The slab is bare and stoichiometric. A learned potential (PET-OMat) chose its cut and starting positions, from which r²SCAN relaxed it, with its middle held. A reconstruction may have been missed, and no other thickness was tried.", "The remaining notes are on the crystal's structure and ground state.", "Without a U, r²SCAN can turn an insulating oxide or halide with moments into a metal.", "r²SCAN can give a metal moments that are too large, or that the real one lacks, and can choose the wrong order.", "r²SCAN's large moments on Mn made several metals' volumes over 5% too large in our tests."], "caution": "Some of these results are doubtful; see the notes after them.", "values": {"mean_surface_energy_J_per_m2": 1.5, "work_function_eV": [4.76, 3.9], "mean_tensile_surface_stress_averaged_over_directions_N_per_m": 2.4, "outer_atoms_move_out_from_slab_middle_A": [{"O": -0.01}, {"O": -0.15}], "moment_within_spheres_of_topmost_atoms_μB": [{"Mn": {"least": 3.15, "greatest": 3.53}}, {"Mn": {"least": 3.04, "greatest": 4.01}}], "their_moment_within_spheres_in_the_crystal_μB": [{"Mn": 3.39}, {"Mn": 3.42}]}, "structure": {"cell": {"a": 7.457}, "sites": [["La", "2a", 0, 0, 0], ["Mn", "6b", 0, 0.5, 0.5], ["Mn", "8c", 0.25, 0.25, 0.25], ["O", "24g", 0, 0.176, 0.3093]], "relaxed_in": "r²SCAN", "starting_structure": "a calculated one from the Materials Project", "slab": {"atoms": 60, "thickness_A": 11.2, "surface_cell": {"a": 7.46, "b": 7.46, "gamma": 90.0}}}, "ground_state": {"method": "r²SCAN", "program": "dft", "energy_above_hull_meV_per_atom": 5, "magnetic_order": "ferromagnetic"}, "notes_on_the_results": {"notes": ["Relaxing forms new Mn–O bonds of 2.14 Å in place of severed ones.", "In r²SCAN+U (U = 1.7 eV on Mn) the crystal is a metal. Here it's relaxed and cut without the U, which our slabs keep only for closed shells, or for magnets with a clear gap. The slab's d or f electrons may still have settled in other orbitals than the crystal's, which isn't checked directly.", "Another cut of this face gives 1.48 J/m², as the mean of its two sides.", "The remaining notes are on the crystal's structure and ground state.", "The crystal's relaxation began in space group C2/m with 20 atoms in the primitive cell, and ended within 0.03 Å of the higher symmetry of space group Im-3."]}, "run_times": {"this_property": ["The learned potential PET-OMat, first guess at the structure, which DFT may not use (20 atoms): 6 s on 4 vCPUs (AMD EPYC).", "The learned potential PET-OMat, screening and relaxations of candidate slabs, 4 runs: from 72 s (at most 96 atoms, 1 face) to 3.8 min (at most 148 atoms, 5 faces) on 16 vCPUs (AMD EPYC), summing to 9.8 min.", "r²SCAN relaxation in a fixed cell, 4 runs (spin-polarised, cell with vacuum): from 46 s (40 atoms, 36 k-points, 5 steps) to 4.0 min (80 atoms, 24 k-points, 6 steps) on 16 vCPUs (AMD EPYC), summing to 9.8 min.", "r²SCAN single point, 7 runs (spin-polarised): from 1.8 min (20 atoms, 1,053 k-points) to 7.8 min (60 atoms, 64 k-points, cell with vacuum) on 16 vCPUs, summing to 26 min.", "Together these used 12 vCPU-hours.", "These runs were for 4 cuts of its faces together."]}}